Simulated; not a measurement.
{"formula": "Cu2HgSnTeS3", "space_group": "Cm", "property": "surface energy and work function", "of": {"face": "(1 1 0)", "terminations": ["half a plane of Hg, with Te at 0.57 Å beneath it as cut", "half a plane of Hg, with S at 0.61 Å beneath it as cut"]}, "method": {"name": "r²SCAN on a slab", "program": "dft", "known_error": "In our r²SCAN tests, work functions were 0.2 eV too low on average and up to 0.7 (37 faces of 16 crystals), and five elements' mean surface energies within 21% of measurement; compounds' are untested."}, "notes": ["The surface stress is rough: in our test on one face of a metal, it went from 0.8 to 1.9 N/m with the mesh and the thickness.", "The cut leaves half of one plane on each side, and a face that ends in a whole plane can have very different values.", "The cut breaks 4.1 Hg–S (2.60 to 2.61 Å), 2.8 Cu–S (2.33 Å), 2.8 Cu–Te (2.59 Å) and 1.4 Hg–Te (2.76 Å) bonds per nm², for the two new faces together.", "The slab's two sides differ, so its energy and stress are their means, and any pair of numbers is in the order of the terminations.", "The slab is bare and stoichiometric. A learned potential (PET-OMat) chose its cut and starting positions, from which r²SCAN relaxed it, with its middle held. A reconstruction may have been missed, and no other thickness was tried.", "The values leave out spin–orbit coupling.", "The remaining notes are on the crystal's structure and ground state.", "r²SCAN puts Cu's and Ag's filled d levels too high, so such a compound's gap is typically 0.6 to 1.1 eV too narrow, and can close."], "caution": "Some of these results are doubtful; see the notes after them.", "structure": {"cell": {"a": 8.133, "b": 8.127, "c": 6.918, "beta": 125.11}, "sites": [["Cu", "4b", 0, 0.2234, 0], ["Hg", "2a", 0.4889, 0, 0.4655], ["Sn", "2a", 0.9668, 0, 0.4674], ["Te", "2a", 0.3774, 0, 0.7744], ["S", "2a", 0.8794, 0, 0.7538], ["S", "4b", 0.3453, 0.2612, 0.1969]], "relaxed_in": "r²SCAN", "starting_structure": "a calculated one from the Open Quantum Materials Database", "slab": {"atoms": 48, "thickness_A": 15.4, "surface_cell": {"a": 6.92, "b": 10.74, "gamma": 102.0}}}, "values": {"mean_surface_energy_J_per_m2": 0.35, "work_function_eV": null, "mean_tensile_surface_stress_averaged_over_directions_N_per_m": 0.2, "outer_atoms_move_out_from_slab_middle_A": [{"Hg": -0.92}, {"Hg": -1.08}]}, "ground_state": {"method": "r²SCAN", "program": "dft", "energy_above_hull_meV_per_atom": 70, "magnetic_order": "none"}, "notes_on_the_results": {"notes": ["The crystal has next to no gap, but the slab has one of 0.36 eV, and its Fermi level is taken at the middle of that. So its levels are unreliable, and aren't given as values.", "Relaxing moves Hg atoms by up to 1.2 Å, so the values are of a face that has rearranged, and may no longer end as it was cut.", "The atoms of so soft a crystal can stay where the learned potential left them, with forces under the limit, so the outer atoms' moves are unsure.", "Another cut of this face gives 0.44 J/m², as the mean of its two sides.", "Another cut of this face gives 0.46 J/m², as the mean of its two sides."]}, "run_times": {"this_property": ["The learned potential PET-OMat, first guess at the structure, which DFT may not use (8 atoms): 8 s on 4 vCPUs (Intel Xeon).", "The learned potential PET-OMat, screening and relaxations of candidate slabs, 3 runs (at most 112 atoms): from 62 s (1 face) to 2.8 min (13 faces) on 16 vCPUs, summing to 4.9 min.", "r²SCAN relaxation in a fixed cell (24 atoms, 49 k-points, cell with vacuum, 6 steps): 7 s on one H100 GPU.", "r²SCAN relaxation in a fixed cell, 5 runs (cell with vacuum): from 47 s (24 atoms, 36 k-points, 6 steps) to 3.9 min (48 atoms, 21 k-points, 9 steps) on 16 vCPUs (AMD EPYC), summing to 9.9 min.", "r²SCAN single point, 10 runs: from 29 s (8 atoms, 1,200 k-points) to 2.9 min (48 atoms, 48 k-points, cell with vacuum) on 16 vCPUs (AMD EPYC), summing to 14 min.", "r²SCAN single point (8 atoms, 1,024 k-points): 4 s on one H100 GPU.", "r²SCAN single point with band energies, 2 runs (cell with vacuum): 87 s (24 atoms, 100 k-points, bands at 38 k-points) and 3.4 min (48 atoms, 48 k-points, bands at 17 k-points) on 16 vCPUs (AMD EPYC).", "Together these used 9.1 vCPU-hours and 10 s of an H100.", "These runs were for 6 cuts of its faces together."]}}